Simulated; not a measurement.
{"formula": "Sb2S3", "space_group": "Pnma", "property": "sound speeds, the Debye temperature, and rough estimates of the thermal conductivity", "method": {"name": "Christoffel's equation for sound, starting from the crystal as relaxed in revPBE+D3", "program": "dft", "run_in": "revPBE+D3", "by_quantity": ["Debye temperature, longitudinal speed of sound, transverse speed of sound: revPBE+D3, from the elastic constants"], "in_general": "The elastic constants, from strained cells in the ground state's own method, give the speeds and the Debye temperature. Cahill's model gives the conductivity of a glass, and Slack's formula a rough one for the crystal, with no scattering calculated and the anharmonicity guessed from Poisson's ratio. In our test on 51 measured crystals, with r²SCAN's elastic constants, Slack's was typically off by a factor of 2.6, either way. The ground state's own program gives the stresses. Our own scripts fit the elastic constants to them, and apply the published formulas."}, "values": {"longitudinal_sound_speed_of_a_polycrystal_in_km/s": 3.81, "shear_sound_speed_of_a_polycrystal_in_km/s": 2.21, "Debye_mean_of_the_sound_speeds_in_km/s": 2.42, "highest_sound_speed_in_any_direction_in_km/s": 4.55, "lowest_sound_speed_in_any_direction_in_km/s": 1.72, "acoustic_impedance_of_a_polycrystal_in_MRayl": 19.1, "Debye_temperature_from_the_elastic_constants_in_K": 255, "least_lattice_thermal_conductivity_at_300_K_by_Cahill's_model_in_W/(m_K)": 0.55, "lattice_thermal_conductivity_at_300_K_by_Slack's_formula_in_W/(m_K)": 2.1}, "structure": {"cell": {"a": 10.905, "b": 3.825, "c": 10.813}, "sites": [["Sb", "4c", 0.0147, 0.25, 0.1738], ["Sb", "4c", 0.3412, 0.25, 0.965], ["S", "4c", 0.0525, 0.25, 0.6271], ["S", "4c", 0.2138, 0.25, 0.3033], ["S", "4c", 0.3757, 0.25, 0.5594]], "relaxed_in": "revPBE+D3", "starting_structure": "a measured one from the Crystallography Open Database"}, "notes_on_the_results": {"notes": ["Sound, from the elastic constants by the DFT code's revPBE+D3: in a polycrystal 3.81 km/s lengthwise and 2.21 in shear, from a bulk modulus of 40.1 GPa, a shear modulus of 24.4 GPa and a density of 5.00 g/cm³. Its acoustic impedance is 19.1 MRayl.", "The three waves' speeds in km/s are 3.42, 2.09 and 1.72 along a; 4.49, 2.83 and 1.72 along b; 3.79, 2.83 and 2.09 along c. Over all directions they range from 1.72 to 4.55.", "Debye temperature: 255 K, from a mean speed of 2.42 km/s, which is over the single crystal's directions and weights the slowest waves most.", "Cahill's model gives 0.55 W/(m K) at 300 K for the conductivity that its lattice would have as a glass, which is roughly the least that it could have.", "Slack's formula gives 2.1 W/(m K) at 300 K, for 20 atoms in the primitive cell and a Grüneisen parameter of 1.48, which is only guessed from Poisson's ratio, 0.25. No scattering of phonons was calculated."]}, "run_times": {"this_calculation": ["revPBE+D3 relaxation in a fixed cell for the elastic constants, 7 runs (20 atoms, 40 k-points): from 17 s (3 steps) to 68 s (7 steps) on 16 vCPUs (Intel Xeon), summing to 4.7 min."]}}